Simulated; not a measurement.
{"formula": "KLiTiF6", "space_group": "P312", "property": "refractive index and optical absorption", "method": {"name": "r²SCAN by independent particles, moved to HSE06's gap, without excitons, local fields, phonons or spin–orbit coupling", "program": "dft", "known_error": "In our tests on 54 crystals with direct gaps over 1.2 eV, it missed the refractive index measured below the gap by 3% on average, while Abbe numbers were about a quarter too high, and absorption near the edge was often only half the measured."}, "notes": ["The onsets share the error of HSE06's gap. We have no test on such crystals, and in our tests on other compounds of early transition metals HSE06 was usually wider than the measured gap, mostly an edge of absorption, by 0.4 to 1.0 eV.", "Coordinates of k are in the reciprocal axes of the conventional cell.", "The remaining notes are on the crystal's structure and ground state.", "The gap of a halide in r²SCAN is typically 25 to 35% too narrow, by our tests."], "structure": {"cell": {"a": 5.189, "c": 5.694}, "sites": [["K", "1a", 0, 0, 0], ["Li", "1d", "1/3", "2/3", 0.5], ["Ti", "1f", "2/3", "1/3", 0.5], ["F", "6l", 0.3892, 0.0207, 0.3122]], "relaxed_in": "r²SCAN", "starting_structure": "a calculated one from the Alexandria database"}, "values": {"refractive_index_at_long_wavelengths": 1.46, "electronic_permittivity": 2.13, "refractive_index_at_589_nm": 1.47, "birefringence_at_long_wavelengths": 0.004, "birefringence_at_589_nm": 0.004, "abbe_number": 55, "onset_of_direct_absorption_at_1_per_μm_eV": 7.35, "onset_above_band_gap_eV": 0.03, "onset_of_direct_absorption_at_10_per_μm_eV": 7.44, "direct_absorption_at_589_nm_per_μm": 0, "efficiency_of_an_ideal_solar_cell_0.5_μm_thick_by_direct_absorption_percent": 0.0}, "ground_state": {"method": "r²SCAN", "program": "dft", "energy_above_hull_meV_per_atom": 8, "magnetic_order": "none"}, "notes_on_the_results": {"notes": ["Every transition is moved up by 1.69 eV, which makes the least direct gap 7.34 eV, as in HSE06. That is also its band gap, to within 0.02 eV.", "The transition across r²SCAN's least direct gap, at a point near k = (0.26, 0, 0), is forbidden or nearly so: its Kane energy 2|p|²/m is under 0.01 eV. The first transition at that point whose mean Kane energy is 1 eV or more lies 0.63 eV higher.", "The polarisations' onsets lie close together: their spread, from where one reaches 1 per μm to where all do, is 0.01 eV.", "Up to 14 eV, the mean ε₂, smoothed by 0.1 eV, has 5 peaks, of which the lowest in energy and the most prominent are 6.1 at 7.9 eV, 1.1 at 8.8 eV, 4.3 at 10.4 eV and 2.9 at 11.3 eV."]}, "run_times": {"this_property": ["HSE06 single point with band energies (9 atoms, 4×4×4 k-mesh, bands at 1 k-point): 11 s on 16 vCPUs (AMD EPYC).", "r²SCAN single point with independent-particle optics (9 atoms, 150 k-points, 75-point k-mesh for the optics, 69 bands, k·p interpolation between the k-points): 19 s on 4 vCPUs (AMD EPYC).", "r²SCAN single point with independent-particle optics (9 atoms, 150 k-points, 1 k-point for the optics, 25 empty bands): 10 s on 4 vCPUs (AMD EPYC).", "Together these used 4.9 vCPU-minutes."]}}